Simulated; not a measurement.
{"formula": "Y3Pd2AgIn3", "space_group": "P-62m", "property": "electron–phonon coupling and superconductivity", "method": {"name": "Harmonic phonons and their coupling to the electrons by linear response in r²SCAN, without spin–orbit coupling, and then the isotropic Eliashberg equations, with an assumed μ* of 0.13, the conventional value (arXiv:cond-mat/9604124), which we take at the phonons' root mean square energy", "program": "dft", "known_error": "In our tests on 39 superconductors it gave 0.3 to 5.5 times the measured transition temperature, and typically 1.3 times, on 20 its λ was typically 1.5 times the value inferred from experiment, and a few metals that hardly superconduct, or don't, got transitions of up to 12 K."}, "notes": ["The mesh of phonons stands for a supercell 11 Å wide. The electrons' smearing of 0.4 eV, with which the phonons were calculated, can hide a weak charge-density wave. For the sums over the Fermi surface, the phonons and their coupling were interpolated onto a much denser mesh.", "Spin fluctuations are left out, and if they are strong here they would lower the transition, or remove it.", "A transition temperature of zero means that none was found down to 0.1 K.", "Our own script gets the gap at 0 K, which is Δ and not 2Δ, from the isotropic transition by Mitrović's fit, the coherence length from that gap, and the penetration depth from λ and the plasma energy, as means over directions for a crystal without defects."], "caution": "Some of these results are doubtful; see the notes after them.", "values": {"electron_phonon_coupling_lambda": 0.38, "lambda_by_the_element_that_moves": {"Y": 0.12, "Pd": 0.08, "Ag": 0.05, "In": 0.13}, "three_lowest_branches_share_of_lambda_percent": 24, "most_strongly_coupled_share_of_the_zone_that_gives_half_of_lambda_percent": 42, "superconducting_temperature_K": 0.14, "superconducting_temperature_at_other_mu_star_K": {"0.10": 0.38, "0.16": 0}, "superconducting_temperature_anisotropic_K": 0.19, "superconducting_temperature_by_mcmillans_formula_K": 0.17, "superconducting_temperature_by_allen_and_dynes_formula_K": 0.17, "superconducting_gap_meV": 0.022, "london_penetration_depth_nm": 64, "coherence_length_nm": 3100, "sommerfeld_coefficient_with_phonon_enhancement_mJ_per_K2_per_mol_of_formula_units": 16, "states_of_both_spins_at_fermi_level_per_eV_per_atom": 0.56, "plasma_energy_eV": 3.6, "root_mean_square_fermi_speed_1e6_m_per_s": 0.45, "coupling_weighted_logarithmic_mean_phonon_energy_meV": 11, "coupling_weighted_root_mean_square_phonon_energy_meV": 13, "lambda_times_mean_square_phonon_energy_meV2": 68, "phonon_energy_below_which_half_of_lambda_lies_meV": 12, "highest_phonon_energy_meV": 23}, "structure": {"cell": {"a": 7.822, "c": 3.765}, "sites": [["Y", "3f", 0.4078, 0, 0], ["Pd", "2d", "1/3", "2/3", 0.5], ["Ag", "1a", 0, 0, 0], ["In", "3g", 0.7312, 0, 0.5]], "relaxed_in": "r²SCAN", "starting_structure": "a calculated one from the Open Quantum Materials Database"}, "ground_state": {"method": "r²SCAN", "program": "dft", "energy_above_hull_meV_per_atom": 0, "magnetic_order": "none"}, "notes_on_the_results": {"notes": ["The density of states is averaged over much less than 0.1 eV, and a mean over that range differs from it.", "The anisotropic transition temperature is from equations that let the gap vary over the Fermi surface, and follow the density of states away from the Fermi level. At a quarter of that temperature, the middle 90% of the states at the Fermi level have gaps of 0.022 to 0.035 meV, a spread of 51% of their mean. With a transition under 1 K, that spread is unsure, and isn't among the values.", "With an eighth of the points on the mesh for the Fermi surface, λ comes out within 1%, and the transition within 0.1 K. The full mesh's density of states is within 3% of the converged one. The phonons' own mesh wasn't refined. At q = (0, 0, 0.5) and q = (0.5, 0, 0.5) in the reciprocal axes of the cell that is given, where a distortion would double the primitive cell, the phonons are merely interpolated, so an instability there could be missed."]}, "run_times": {"this_property": ["r²SCAN single point, 2 runs (9 atoms): 9 s (54 k-points) and 41 s (637 k-points) on 4 vCPUs (Intel Xeon).", "r²SCAN relaxation (9 atoms, 250 k-points, 5 steps): 32 s on 4 vCPUs (Intel Xeon).", "r²SCAN relaxation (9 atoms, 637 k-points, 6 steps): 21 s on 16 vCPUs (Intel Xeon).", "r²SCAN DFPT electron–phonon coupling with its ground state, Boltzmann resistivity and Eliashberg equations (9 atoms, 324 k-points, 12-point q-mesh, 6,144-point fine k- and q-mesh): 15 min on 60 vCPUs (Intel Xeon).", "Together these used 15 vCPU-hours."]}}